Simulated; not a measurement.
{"formula": "Ca2AlSi", "space_group": "Amm2", "property": "orbital make-up of the electronic states", "method": {"name": "r²SCAN, with Löwdin's projections of the states", "program": "our DFT code", "known_error": "In our tests on 61 crystals, our DFT code and VASP agreed within 0.05 eV on a centre and 1 point on a share nine times in ten, but another choice of orbitals often changes a share by 10 to 60% of itself, and typically moves a centre by 0.1 eV, or by 0.3 for an early metal's d and 0.7 for a metal's p."}, "notes": ["Our DFT code projects the states on free atoms' orbitals, made orthogonal by Löwdin's method, and our own script averages over energy, so counts and shares are approximate.", "A shell's centre is the mean energy of the middle 80% of its filled states, over all its element's atoms, and its marks are the means around their 10% and 90% points. Its count includes its share of the bonds, so a formally empty shell has one too.", "Energies are from the Fermi level, and states are counted down to −17 eV. A shell may have gaps between its marks, so its centre is a mean and needn't be a level. Weight in a distant band can pull a mark far out, and the centre too.", "Densities of states are of both spins, and are converged to about 5%, except beside narrow peaks and in dips. Those at the Fermi level are averaged over about 0.1 eV, so beside a steep edge they take in its tail.", "The rest of the states lies in shells that aren't named, such as most elements' outer s, or in no orbital, as between the atoms. Most metals' empty p shells aren't projected on, so their neighbours' counts and shares take in part of that weight.", "The empty d shell of Ca is projected on for the shares, and not for the counts.", "The d shell of Ca is wide enough to take in part of the neighbours' states, so its weight at the Fermi level can be too high."], "structure": {"cell": {"a": 4.129, "b": 4.505, "c": 11.193}, "sites": [["Ca", "2a", 0, 0, 0], ["Ca", "2b", 0.5, 0, 0.2833], ["Al", "2a", 0, 0, 0.702], ["Si", "2b", 0.5, 0, 0.5705]], "relaxed_in": "r²SCAN", "starting_structure": "a calculated one from the Open Quantum Materials Database"}, "values": {"filled_shells": {"Al 3p": {"electrons_per_atom": 2.9, "centre_eV": -1.94, "lower_mark_eV": -6.2, "upper_mark_eV": -0.4}, "Si 3p": {"electrons_per_atom": 3.8, "centre_eV": -2.03, "lower_mark_eV": -4.5, "upper_mark_eV": -0.7}}, "states_at_the_fermi_level_per_eV_per_atom": 0.29, "mean_states_per_eV_per_atom_in_ranges_from_the_fermi_level": {"−1.5 to 0 eV": 0.61, "−0.3 to 0 eV": 0.34, "0 to 0.3 eV": 0.28, "0 to 1.5 eV": 0.48}, "shares_at_the_fermi_level_percent": {"Ca 3d": 44, "Al 3p": 32, "Si 3p": 17, "the rest": 7}, "states_at_the_fermi_level_per_eV_per_atom_of_its_element": {"Ca 3d": 0.26, "Al 3p": 0.38, "Si 3p": 0.2}}, "ground_state": {"method": "r²SCAN", "program": "our DFT code", "energy_above_hull_meV_per_atom": 21, "magnetic_order": "none"}, "notes_on_the_results": {"notes": ["Within 1.5 eV of the Fermi level the density of states, per eV and atom and averaged over about 0.1 eV, is highest (1.09) at −1.00 eV. It stays above half of that from −1.48 to −0.73 eV. Within 1.5 eV of the Fermi level it is lowest (0.27) at +0.10 eV."]}, "run_times": {"this_property": ["Our DFT code, r²SCAN single point with density of states, 2 runs (4 atoms, 9×9×9 k-mesh, 16×16×16 k-mesh for the density of states): 16 to 17 s each on 16 vCPUs (AMD EPYC).", "Of these, the runs added for the analysis of the shells (methods run: r²SCAN) used 4.5 vCPU-minutes.", "Of these, the runs added for the analysis of the Fermi level (methods run: r²SCAN) used 4.3 vCPU-minutes.", "A calculation may also rest on runs that weren't added for it."]}}